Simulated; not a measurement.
{"property": "capture of carriers at a defect's level", "host": "monoclinic HfO₂", "formula": "HfO2", "space_group": "P2_1/c", "defect": "Cu on a site of Hf", "symbol": "Cu_Hf", "level": "(0/-1)", "method": "Every value is calculated by DFT, and not measured, in our plane-wave PAW DFT code. Each is under its method's name: the screened hybrid HSE06; DD-r²SCAN, which is r²SCAN with a share of 1/ε∞ = 0.22 of unscreened exact exchange; the middle-range hybrid HISS; or plain r²SCAN, whose gap is too narrow. The cell has 144 sites, on r²SCAN's lattice, with one mean-value k-point and smooth cutoffs centred on 510 eV (HSE06 and HISS) and 540 eV (DD-r²SCAN and r²SCAN). Each charge's start came from a search of many sites, shapes and spins in r²SCAN and HSE06. HSE06 relaxed those starts. To find two states that a downhill path joins, one charge's structure is then given the other charge and relaxed. Each method relaxed both states at those spins, and followed each along the line through the minima, with closed shells kept unpolarised. Lower electronic states were searched for at both minima's structures, and not at the other points. The points take a looser SCF tolerance than the default, which moved a test's energy by under 0.2 meV. Where the carrier leaves its orbital on the defect, the difference of the two curves is extended as a straight line. Levels have Kumagai and Oba's correction (Phys. Rev. B 89, 195205), and count from that method's own band edges. The ions beyond the cell are added, as a second vibration that a point charge displaces, to the relaxation energies, Huang–Rhys factors, light, barriers and cross-sections. Cross-sections follow Alkauskas, Yan and Van de Walle (Phys. Rev. B 90, 075202), on each method's anharmonic curves. All take HSE06's electron–phonon coupling with the bands within 26 meV of the edge, uncorrected for the cell's charge, and a point charge's Sommerfeld factor at HSE06's harmonic mean mass. That analysis is by our own code. There is no spin–orbit coupling, dispersion term, vibrational entropy or narrowing of the gap by vibrations.", "lab_check": {"result": "This kind missed most of the marks that were set before it was compared with measurements. Only its levels passed. The figures are HSE06's, mostly for Si, Ge and GaN, and no gate oxide or silicon nitride was checked.", "levels": "Passed in HSE06 and DD-r²SCAN, and missed in the other two. 55 of 57 were found, and missed by 0.13 eV on average (10% of the gap), and by up to 0.67. DD-r²SCAN's missed by 0.13, HISS's by 0.18 and r²SCAN's by 0.28. Differences within a host missed by 0.14 eV, which is 90% of their mean size, though those over 0.2 eV had the right sign in 93% of pairs. The only three in oxides (Ga₂O₃ and ZnO) were all about 0.4 eV too shallow (34 to 71% of their depth). HSE06's gaps of GaN and AlN are 8% too narrow, and the other hybrids' 5 to 16% too wide. Oxides' gaps may be further off.", "relaxation_energies": "Missed. 20 were too large by 0.17 eV on average (53% of the measured mean), as an offset and not a factor, and the other hybrids' were larger still. In GaN about 0.07 eV of that comes from how the measured ones are defined. Changes within a host were good to 28%, and those over 0.1 eV had the right sign in 96% of pairs. Ten phonon energies were 37% too low, largely as they leave out the ions beyond the cell.", "light": "Missed. All 16 energies were too low, by 0.45 eV on average (17%; DD-r²SCAN's missed by 12% and HISS's by 11%) and by up to 1.3 in ZnO, though changes over 0.2 eV within a host all had the right sign. Ten widths in GaN were within 11% on average, but their order was unreliable.", "cross_sections": "Missed badly. 30 of 44 got a value. The 16 that release under three times their relaxation energy were off by a median factor of 10, and by up to 10⁵. The other 14 were off by a median factor of about 6,000, and by up to 10¹⁰ or more, nearly all too low, as were all 7 at attractive centres.", "barriers": "Missed. The cross-sections' own had a value for only 11, which missed by 0.02 eV on average, or as much as their size. Of the 16 classical barriers on the curves, 8 were under 0.1 eV, and the rest were 0.12 to 2.3 eV. So a high barrier or a small cross-section here doesn't show that the real capture is slow."}, "known_error": "A random sample, of 69 levels of 25 defects, was repeated in HSE06 in a cell about twice as large, at one k-point. In gaps over 2 eV the levels moved by 0.3% of the gap on average, the relaxation energies by 1.5% of their mean and the barriers by 5% of theirs. In narrower gaps those were 1.3%, 7% and 27%, the last mostly in a few cases. Cross-sections typically moved under twofold, but at worst by over 10⁵ (in Ge). By the later, fuller set of those repeats, about one in nine distances between the minima, and one in seven Huang–Rhys factors, moved by 10% or more. Searching 26 crossings in all coordinates changed their barriers by about 20% of their mean, and lowered 5 by over 0.1 eV. In a small cell, VASP's HSE06 repeated 172 sums of the two relaxation energies to 0.3% of their mean in the wider gaps, and to 0.5% in the narrower. In one more it ended in another electronic state, and was 55% higher. A barrier that rests on an extended curve is rough. Searching 47 defects again, with three times the random moves, found a state that was over 0.1 eV lower at 5 of their 154 stable charges (3%), all in oxides.", "definitions": "Q is the mass-weighted distance along the straight line from the higher charge's minimum (x = 0) to the lower's (x = 1). A charge's relaxation energy is its energy at the other's structure above its own minimum. Its phonon energy is from the cell's curvature along Q about that minimum, and its Huang–Rhys factor counts the phonons in its relaxation. A barrier on the curves is the least classical energy at which the two states meet, with the carrier at its band's edge. Tunnelling or a crossing off the line can make a real activation energy far lower, and a repulsive centre's field adds to it. Marcus's is (released − λ)²/4λ, for the mean relaxation energy λ, where the two are within twofold. A capture is inverted if it releases more than the final charge's relaxation energy. Light's energies are vertical ones, between the level and that band's edge. They're given where they lie in the gap and both charges keep the carrier on the defect, and don't show that it glows. A width is at half height, for a Gaussian. It takes one vibration along the line for all those in the cell, and so is narrower than they would give wherever soft and stiff ones both take part. A cross-section is for direct capture by many phonons alone, into one final structure, and is the coefficient over √(3kT/m), with the density-of-states mass. It leaves out capture through excited or hydrogen-like states, other vibrations, Auger capture and light, so a real one can be far larger. The carrier is taken to be in its band, though many oxides trap holes by themselves. A host's atom between the sites, with an empty site beside it, has sometimes just swung aside by about 1 Å, with its bonds whole. A small v is a vacancy.", "notes_with_values_in_HSE06_unless_they_name_another_method": ["In this host HSE06 traps a hole with no defect, about 0.11 eV from its band's edge. So a defect binds one only by as much as its level is deeper than that.", "Some of these results are doubtful; see the notes after them."], "band_gap_eV": {"HSE06": 5.72, "DD-r²SCAN": 6.58, "HISS": 6.58, "r²SCAN": 4.59}, "level_above_valence_band_eV": {"HSE06": 0.65, "DD-r²SCAN": 1.13, "HISS": 1.14, "r²SCAN": 0.07}, "distance_between_the_minima_u½Å": {"HSE06": 2.89, "DD-r²SCAN": 3.04, "HISS": 3.18, "r²SCAN": 2.18}, "longest_move_of_an_atom_Å": {"HSE06": 0.12, "DD-r²SCAN": 0.12, "HISS": 0.13, "r²SCAN": 0.11}, "part_of_each_relaxation_energy_from_ions_beyond_the_cell_eV": 0.28, "states": [{"charge": 0, "net_spin_μB": 1, "structure_in_HSE06": "One Cu lies on a 7-fold site of Hf, with 6 O at 1.91 to 2.24 Å.", "relaxation_is_a_rough_one_from_an_extended_curve_in": "HSE06, DD-r²SCAN and r²SCAN", "relaxation_energy_eV": {"HSE06": 0.95, "DD-r²SCAN": 1.12, "HISS": 1.23, "r²SCAN": 0.63}, "phonon_energy_meV": {"HSE06": 27, "DD-r²SCAN": 28, "HISS": 28, "r²SCAN": 21}, "Huang_Rhys_factor": {"HSE06": 28.0, "DD-r²SCAN": 33.0, "HISS": 37.0, "r²SCAN": 20.0}}, {"charge": -1, "net_spin_μB": 2, "structure_in_HSE06": "One Cu lies on a 7-fold site of Hf, with 6 O at 1.91 to 2.31 Å.", "relaxation_energy_eV": {"HSE06": 1.17, "DD-r²SCAN": 1.26, "HISS": 1.34, "r²SCAN": 0.83}, "phonon_energy_meV": {"HSE06": 31, "DD-r²SCAN": 31, "HISS": 30, "r²SCAN": 31}, "Huang_Rhys_factor": {"HSE06": 32.0, "DD-r²SCAN": 35.0, "HISS": 38.0, "r²SCAN": 21.0}}], "electron_capture": {"reaction": "Cu_Hf(0) + e⁻ → Cu_Hf(-1)", "centre": "neutral", "energy_released_eV": {"HSE06": 5.07, "DD-r²SCAN": 5.45, "HISS": 5.43, "r²SCAN": 4.51}, "barrier_rests_on_an_extended_curve_in": "HSE06, DD-r²SCAN, HISS and r²SCAN", "barrier_on_the_curves_eV": {"HSE06": "over 2.5", "DD-r²SCAN": "over 2.5", "HISS": "over 2.5", "r²SCAN": "over 2.5"}, "Marcus's_barrier_eV": {"HSE06": "over 2.5", "DD-r²SCAN": "over 2.5", "HISS": "over 2.5", "r²SCAN": "over 2.5"}, "emitted_light_eV": {"HSE06": 3.9, "DD-r²SCAN": 4.18, "HISS": 4.09, "r²SCAN": 3.69}, "its_width_at_0_K_eV": {"HSE06": 0.53, "DD-r²SCAN": 0.54, "HISS": 0.55, "r²SCAN": 0.51}, "doubts_on_the_cross_section": "In HSE06 the capture releases over three times its relaxation energy, where one vibration gives far too little, and other routes usually take over.", "direct_multiphonon_cross_section_at_300_K_cm²": {"HSE06": "under 1e-24", "DD-r²SCAN": "under 1e-24", "HISS": "under 1e-24", "r²SCAN": "under 1e-24"}, "in_HSE06": {"coupling_eV_per_u½Å": 0.0041, "coupling_taken_at": "Cu_Hf(0)", "Sommerfeld_factor_at_300_K": 1.0}}, "hole_capture": {"reaction": "Cu_Hf(-1) + h⁺ → Cu_Hf(0)", "centre": "attractive", "energy_released_eV": {"HSE06": 0.65, "DD-r²SCAN": 1.13, "HISS": 1.14, "r²SCAN": 0.07}, "barrier_rests_on_an_extended_curve_in": "HSE06, DD-r²SCAN and r²SCAN", "barrier_on_the_curves_eV": {"HSE06": 0.03, "DD-r²SCAN": 0.0, "HISS": 0.0}, "Marcus's_barrier_eV": {"HSE06": 0.04, "DD-r²SCAN": 0.0, "HISS": 0.0, "r²SCAN": 0.15}, "absorbed_light_that_frees_the_carrier_eV": {"HSE06": 1.82, "DD-r²SCAN": 2.4, "HISS": 2.48, "r²SCAN": 0.9}, "doubts_on_the_cross_section": "The coupling along the line is very weak, as it is where symmetry forbids it, so other vibrations, or a band just past the edge, may carry the capture. An attractive centre often captures much faster through its hydrogen-like states.", "direct_multiphonon_cross_section_at_300_K_cm²": {"HSE06": 9.8e-16, "DD-r²SCAN": 2.9e-15, "HISS": 2.8e-15, "r²SCAN": 1.3e-17}, "its_range_among_the_hybrids_in_decades": 0.5, "in_HSE06": {"coupling_eV_per_u½Å": 0.0023, "coupling_taken_at": "Cu_Hf(0)", "Sommerfeld_factor_at_300_K": 15.0, "coefficient_at_300_K_cm³_per_s": 6.5e-09, "cross_section_cm²": {"150 K": 1.8e-15, "450 K": 6.7e-16}, "its_activation_energy_near_300_K_eV": -0.02}}, "agreement_between_methods": {"the_level_lies": {"in the gap's lower half": "HSE06, DD-r²SCAN, HISS and r²SCAN"}, "the_lower_barrier_on_the_curves_is": {"the hole's": "HSE06, DD-r²SCAN, HISS and r²SCAN"}, "the_electron's_capture_is": {"inverted": "HSE06, DD-r²SCAN, HISS and r²SCAN"}, "the_hole's_capture_is": {"not inverted": "HSE06, HISS and r²SCAN", "inverted": "DD-r²SCAN"}, "range_of_λ_among_the_hybrids_as_percent_of_its_mean": 19}, "atoms_in_HSE06": {"orbital_that_takes_the_carrier": "By Löwdin's projections at x = 0.5 and one k-point, which can make like atoms differ, it has 60% on O7 (mostly p), 8% on O8 (mostly p), 6% on O3 (mostly p) and 6% on O6 (mostly p), and 4% on the half of the atoms that is furthest from the defect.", "bonds_and_near_distances_that_change_most_Å_from_0_to_-1": ["Hf2–O7 2.203 → 2.068", "Hf4–O6 2.325 → 2.217", "Hf3–O7 2.156 → 2.063", "Hf1–O7 2.205 → 2.114", "Hf1–O9 2.026 → 2.100", "O6–Cu1 2.236 → 2.306"], "columns": "atom | place at x = 0, in Å from the defect's middle | move to x = 1, in Å | moments at x = 0 and 1, in μB | Bader charges likewise", "nearest_atoms": ["Cu1 | 0.00 0.00 0.00 | 0.01 0.03 -0.01 | 1.06 1.05 | 1.52 1.52", "O1 | 1.64 -0.98 0.06 | 0.00 0.00 0.00 | 0.17 0.16 | -1.24 -1.24", "O2 | 0.65 0.74 1.67 | 0.01 0.01 0.00 | 0.25 0.27 | -1.20 -1.19", "O3 | 0.91 1.52 -0.97 | 0.07 0.01 0.04 | 0.09 0.16 | -1.25 -1.26", "O4 | -1.15 -1.45 0.94 | -0.01 0.00 0.01 | 0.10 0.09 | -1.33 -1.34", "O5 | -1.63 1.19 0.67 | 0.00 0.00 0.05 | 0.08 0.10 | -1.33 -1.35", "O6 | -0.80 -1.24 -1.68 | 0.02 -0.10 -0.01 | 0.01 0.06 | -1.33 -1.35", "O7 | -1.47 1.26 -2.05 | 0.07 0.00 0.01 | -0.73 0.00 | -0.88 -1.37", "Hf1 | -2.35 2.70 -0.63 | 0.05 -0.07 -0.07 | 0.00 0.00 | 2.77 2.78", "Hf2 | 0.34 2.23 -2.86 | -0.07 -0.04 0.03 | 0.00 0.00 | 2.76 2.76", "Hf3 | -1.92 -0.40 -3.34 | 0.03 0.09 0.07 | 0.00 0.00 | 2.76 2.76", "Hf4 | 0.32 -2.90 -2.86 | -0.02 0.02 0.01 | 0.00 0.00 | 2.77 2.77", "O8 | -3.05 3.30 -2.57 | -0.07 0.09 0.01 | -0.07 0.00 | -1.32 -1.36", "O9 | -3.52 4.21 0.05 | 0.01 -0.04 0.00 | 0.00 0.00 | -1.36 -1.37"]}, "curves_in_HSE06": {"columns": "x | Q in u½Å | the cell's energy in eV above its own minimum, of Cu_Hf(0) | of Cu_Hf(-1). Brackets mark a point that the curve leaves out, as one charge's electrons are changing their state there or before it, and a dash one that wasn't obtained.", "points": ["-1.84 | -5.33 | 2.599 | (4.779)", "-1.35 | -3.91 | 1.400 | (3.416)", "-0.89 | -2.57 | 0.602 | (2.462)", "-0.44 | -1.27 | 0.145 | 1.783", "0.00 | 0.00 | 0.000 | 0.883", "0.25 | 0.72 | 0.046 | 0.503", "0.50 | 1.45 | 0.180 | 0.227", "0.75 | 2.17 | 0.386 | 0.057", "1.00 | 2.89 | (0.496) | 0.000", "1.39 | 4.02 | (0.645) | 0.146", "1.79 | 5.17 | (1.092) | 0.610", "2.19 | 6.32 | (1.869) | 1.411", "2.59 | 7.49 | (3.042) | 2.614"]}, "host_crystal": {"primitive_cell_Å": ["5.1136 0.0000 -0.0068", "0.0000 5.1816 0.0000", "-0.8647 0.0000 5.2237"], "supercell_matrix": [[-1, 2, -1], [1, 2, 1], [2, -1, -1]], "nearest_image_Å": 12.4, "means_over_directions_in_r²SCAN": {"optical_permittivity": 4.55, "static_permittivity": 17.6, "mean_longitudinal_optical_phonon_meV": 83}, "masses_of_one_band_and_valley_in_HSE06": {"electron": {"density_of_states": 1.6, "harmonic_mean": 1.3}, "hole": {"density_of_states": 3.1, "harmonic_mean": 2.7}}}, "notes_on_the_results": {"notes_with_values_in_HSE06_unless_they_name_another_method": ["This Cu_Hf(0) lies 0.36 eV above the lowest that was found at that charge, and so is metastable. The level between the two charges' lowest states is at 1.01 eV from the valence band's edge.", "The search for starts, in HSE06 or r²SCAN, met a state well under its own lowest Cu_Hf(0), at this charge or another, in which the host had rearranged further or another defect had formed. That state wasn't taken as a start.", "Cu_Hf(0) has opposed moments, and may be a broken-symmetry stand-in for its true spin state.", "In the search for starts Cu_Hf(-1) had another spin within 0.1 eV, so its spin is undecided.", "In HSE06, DD-r²SCAN, HISS and r²SCAN Cu_Hf(-1) changes its electronic state on the way to the conduction band, probably as its remaining hole hops to the carrier's atom. Its curve is extended from before that change."]}, "run_times": ["HSE06 relaxation and search for lower electronic states in our DFT code, 3 runs (144 atoms): 43 to 57 s each on one H200.", "HSE06 relaxation and search for lower electronic states in our DFT code (144 atoms): 70 s on one H100.", "HSE06 in our DFT code: both charges' relaxations, the points of both curves, and the searches for lower electronic states (144 atoms): 330 s on one H200.", "HSE06 relaxation of the perfect supercell, and band edges in the primitive cell, in our DFT code (144 atoms): 19 s on one H200.", "HSE06 electron–phonon couplings with the band edges in our DFT code (144 atoms): 105 s on one H200.", "DD-r²SCAN in our DFT code: both charges' relaxations, the points of both curves, and the searches for lower electronic states (144 atoms): 480 s on one H200.", "DD-r²SCAN relaxation of the perfect supercell, and band edges in the primitive cell, in our DFT code (144 atoms): 17 s on one H200.", "HISS in our DFT code: both charges' relaxations, the points of both curves, and the searches for lower electronic states (144 atoms): 406 s on one H200.", "HISS relaxation of the perfect supercell, and band edges in the primitive cell, in our DFT code (144 atoms): 49 s on one H200.", "r²SCAN in our DFT code: both charges' relaxations, the points of both curves, and the searches for lower electronic states (144 atoms): 1,371 s on 32 vCPUs (AMD EPYC).", "r²SCAN relaxation of the perfect supercell, and band edges in the primitive cell, in our DFT code (144 atoms): 20 s on 32 vCPUs (AMD EPYC)."]}